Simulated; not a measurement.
{"formula": "Hf4SiC2", "space_group": "Cmcm", "property": "plasma frequency and Fermi velocity", "method": {"name": "r²SCAN", "program": "The DFT code and BoltzTraP2 26.3.1", "known_error": "In our tests on 28 metals, its plasma frequencies missed the measured ones by 13% in the median and were mostly too high, most of all in the magnets Fe and FeSn, at 1.7 and 2.6 times the measured."}, "notes": ["BoltzTraP2 interpolated the bands from 1188 irreducible k-points. The sums over the Fermi surface are at 300 K, without spin–orbit coupling. The plasma frequency is Drude's, unscreened. All electrons are taken to have one mean free path λ, which isn't calculated. Correlations that make electrons heavier are left out."], "values": {"plasma_frequency_eV": 3.5, "rms_fermi_velocity_1e5_m_per_s": 4.7, "resistivity_times_mean_free_path_1e-16_ohm_m2": 19.4, "lowest_plasma_frequency_eV": 2.84, "highest_plasma_frequency_eV": 4.26, "resistivity_times_mean_free_path_along_best_axis_1e-16_ohm_m2": 13.2, "resistivity_times_mean_free_path_along_worst_axis_1e-16_ohm_m2": 29.5}, "structure": {"cell": {"a": 3.379, "b": 11.089, "c": 11.523}, "sites": [["Hf", "4a", 0, 0, 0], ["Hf", "4c", 0, 0.4267, 0.25], ["Hf", "8f", 0, 0.2642, 0.6091], ["Si", "4c", 0, 0.1082, 0.25], ["C", "8f", 0, 0.364, 0.0611]], "relaxed_in": "r²SCAN", "starting_structure": "a calculated one from the Alexandria database"}, "ground_state": {"method": "r²SCAN", "program": "dft", "energy_above_hull_meV_per_atom": 66, "magnetic_order": "none"}, "notes_on_the_results": {"notes": ["The plasma frequency is 4.26 eV along a, 3.23 along b and 2.84 along c, with a root mean square of 3.50. On their own k-mesh, these sums have 0.33 states per eV and atom at the Fermi level.", "The resistivity times λ is 13.2 × 10⁻¹⁶ Ω m² along a, 22.2 along b and 29.5 along c, with a harmonic mean of 19.4."]}, "run_times": {"this_property": ["r²SCAN single point with band energies, 7 runs (14 atoms, 216 k-points): from 14 s (bands at 68 k-points) to 53 s (bands at 1,188 k-points) on 16 vCPUs (AMD EPYC), summing to 3.9 min.", "BoltzTraP2, band interpolation and Boltzmann transport, 4 runs (14 atoms): from 5 s (6 bands, 68 irreducible k-points) to 11 s (7 bands, 1,188 irreducible k-points) on 4 vCPUs (Intel Xeon), summing to 26 s.", "Together these used 64 vCPU-minutes."]}}